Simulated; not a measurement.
{"formula": "H2SO4", "space_group": "C2/c", "property": "band gap", "method": {"name": "HSE06, without phonons or spin–orbit coupling, but for the values that name the coupling", "program": "dft", "known_error": "In our tests on crystals of molecules or rare-gas atoms, HSE06's gap was 2 to 4.6 eV narrower than our G₀W₀'s and 3.8 narrower than one measured band gap, though 0.3 above one edge of absorption."}, "notes": ["Coordinates of k are in the reciprocal axes of the conventional cell."], "structure": {"cell": {"a": 8.152, "b": 4.539, "c": 8.455, "beta": 111.9}, "sites": [["H", "8f", 0.1262, 0.1499, 0.132], ["S", "4e", 0, 0.4355, 0.25], ["O", "8f", 0.0049, 0.2284, 0.1066], ["O", "8f", 0.1611, 0.4011, 0.8209]], "relaxed_in": "r²SCAN+rVV10", "starting_structure": "a calculated one from the Materials Project"}, "values": {"band_gap_eV": 8.37, "gap_type": "indirect", "valence_top_at": "zone-boundary point k = (1, 0, 0)", "conduction_bottom_at": "Γ", "least_direct_gap_eV": 8.73, "least_direct_gap_at": "Γ", "band_gap_with_spin_orbit_eV": 8.37}, "ground_state": {"method": "r²SCAN+rVV10", "program": "dft", "energy_above_hull_meV_per_atom": 0, "band_gap_eV": 7.03, "magnetic_order": "none"}, "notes_on_the_results": {"notes": ["Spin–orbit coupling doesn't change the gap in r²SCAN on this structure, and so is taken not to change HSE06's."]}, "run_times": {"this_property": ["HSE06 single point with band energies (14 atoms, 32 k-points, bands at 1 k-point): 9 s on 16 vCPUs (Intel Xeon).", "r²SCAN single point, 2 runs (14 atoms): 4 s (64 k-points) and 12 s (256 k-points) on 4 vCPUs (Intel Xeon).", "r²SCAN single point with band energies (14 atoms, 64 k-points, bands at 149 k-points): 5 s on 16 vCPUs (AMD EPYC).", "r²SCAN single point with band energies, 2 runs (14 atoms, 64 k-points): 6 s (bands at 15 k-points) and 7 s (bands at 18 k-points) on 4 vCPUs (Intel Xeon).", "r²SCAN+SOC single point with band energies (14 atoms, 64 k-points, with a search for the band edges over many further k-points): 6 s on 16 vCPUs (AMD EPYC).", "Together these used 7.3 vCPU-minutes.", "Of these, the runs added for a study of the band edges with spin–orbit coupling (methods run: r²SCAN, r²SCAN+SOC) used 4.9 vCPU-minutes.", "A calculation may also rest on runs that weren't added for it."]}}